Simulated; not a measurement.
{"property": "core-level binding energies and their shifts (XPS)", "surface": "Si(111), with one F on each top Si atom", "species": "BCl3 (boron trichloride), after a reaction on the surface. It is split into BCl2F (with F from the slab, with no bond to the surface) and Cl (bonded to the surface's Si). Within the adsorbate 1 B–Cl bond opened. Within the slab 1 Si–F bond opened.", "structure_from": "r²SCAN+rVV10 in our DFT code relaxed it, after a search with a learned potential. That search was for the whole adsorbate and met this product on the way, so other products may lie lower, and the barrier to it wasn't calculated. In that functional it lies at -0.70 eV from the clean slab and the free adsorbate.", "series": ["Core levels of the products of the adsorption of BCl3 on Si(111), changing how the surface is ended"], "slab": "The slab was cut from the bulk crystal, with 3 bilayers and an H-capped back. The lowest bilayer and its H are held. Here its cell has 54 Si, 9 H, 9 F, B and 3 Cl in all, on 1.15 nm², which makes 0.87 of the added species per nm². The full, ordered layer is an idealised ending.", "definition": "A binding energy is the energy that takes one electron out of that atom's core shell, with the other electrons relaxed and the nuclei held, as in the main line of an X-ray photoelectron spectrum (XPS). It counts from the clean face's vacuum level, with the substrate's own lines held where they are on the clean face, as spectra are aligned in practice. A measured spectrum counts from the sample's Fermi level, and so lies several eV lower, so it's the distances between the lines here, the substrate's included, that compare with one. A shift is this line less the other, so that a positive one is a higher binding energy. Its initial-state part is the change in the depth of the shell's Kohn–Sham level without a hole, and its final-state part is the rest, which is negative where the hole is better screened. Satellites, multiplets and vibrations are left out.", "method": "Plane-wave PAW DFT in VASP 6.6.1, in r²SCAN, HSE06 and PBEsol, all on that one structure, with a cutoff of 450 eV, real-space projectors, Gaussian smearing of 0.05 eV, a shifted 2×2 mesh, and the Coulomb kernel cut off across the vacuum. The PAW files are Si_GW, H, F, B and Cl_GW. Each energy is the difference of two self-consistent total energies, with and without the hole (ΔSCF). The hole is spherical and has no spin, and the rest of the core is frozen. The runs have no spin. The electron leaves the slab. Our own classical correction turns the thin slab, with a hole in every cell, into a thick solid with one hole. It treats the hole as a charge in a layered dielectric (after Komsa and Pasquarello, Phys. Rev. Lett. 110, 095505, 2013), whose permittivity is the slab's own answer to a field in r²SCAN. With a hole the bands' fillings are held, with few or no empty bands, so VASP's warnings of too few bands and of their order are expected. The energy is minimised until a step gains under 3 meV, or for at most 16 steps (twice, if those still gain over 30), in PBEsol from the ground state's orbitals, and then in each other functional from the last one's. That aims at the state which grows out of the ground state, though where the hole pulls an empty level down, electrons can drift into it. HSE06 took one point of that mesh, plus r²SCAN's change from there to the whole mesh. Charges are Bader's, from critic2, and count the hole's own. They're only a rough guide to a shift, since a hole makes its atom's basin swell, and the border between two atoms of one element moves easily. So a species' gain of Bader electrons overstates what the hole draws from the slab, most of all where its atom is bonded to the surface. A bond here is a distance within about 0.4 Å of the sum of two covalent radii.", "scale": "The calculation gives only differences, so each functional is made to match one measured line of each element, which no shift depends on: B 1s at 199.98 eV in BCl3 gas (as given by Beach, 1985); Cl 2p3/2 at 207.39 eV in HCl gas (as given by Beach, 1985); Si 2p3/2 at 107.1 eV in SiH4 gas (our estimate from the 107.3 eV that Ozaki et al., 2016 give for Si 2p, which we take for the doublet's centre); F 1s at 694.31 eV in HF gas (as given by Beach, 1985).", "known_errors": "Our lab check was on bare and ended faces of Si, Ge, diamond and SiC, small organic molecules on Si and Ge, and bare III–V faces. r²SCAN missed 31 measured shifts between two lines of one element in one sample by 0.12 eV on average, or 25% of their mean size (HSE06 by 0.12 eV and PBEsol by 0.14 eV), and by 0.6 at most, and had the right sign in 24 of the 25 of 0.2 eV or more. It missed 6 distances between lines of unlike elements by 0.17 eV on average, or 0.06% (HSE06 by 0.16 eV and PBEsol by 0.24 eV), and by 0.3 at most. In a change of those from one species or surface to another it missed by 0.23 eV, or 25% of the changes' mean size. That met our own marks. It had no case like this one, with such a species on this sort of substrate, so these values' errors may be larger. On the molecules by which we chose the PAW files, r²SCAN's shifts differed on average from those of all-electron PySCF, whose whole core relaxes, by 0.10 eV for B (3%; 5 molecules; 0.12 eV in the final-state part alone), 0.09 eV for Cl (3%; 7 molecules; 0.03 eV in the final-state part alone), 0.18 eV for Si (7%; 6 molecules; 0.11 eV in the final-state part alone) and 0.03 eV for F (3%; 8 molecules; 0.01 eV in the final-state part alone). In tests on a few insulators and semiconductors, a line moved by 0.03 eV on average and 0.16 at most with the holes twice as far apart, at the same coverage (21 holes, in PBEsol); by 0.03 eV on average and 0.10 at most with a thicker slab (9 holes, in PBEsol); by 0.01 eV on average and 0.08 at most with a finer k-mesh (15 holes, in PBEsol); by 0.03 eV on average and 0.13 at most with a cutoff of 600 eV and exact projectors (9 holes, in r²SCAN). No shift of a surface species from a free molecule was checked against measurements, and such a one also has the error of the face's vacuum level. The lines are for this coverage, and include the field of the species in the other cells. In three PBEsol tests outside metals, a quarter of the coverage moved a line by 0.14 to 0.37 eV, or 14 to 27% of the species' change to the vacuum level. A line also depends on its structure: bonds 0.02 Å shorter moved one molecule's Hf 4f by 0.22 eV.", "substrate": {"about": "Its own lines are of a hole on one atom near the clean slab's middle, which is only 5 Å under its outermost atoms, moved by their initial-state shifts to the mean of that element's atoms there.", "binding_energy_eV": {"Si 2p3/2": {"r²SCAN": 105.99, "HSE06": 106.18, "PBEsol": 106.06}}, "electronic_permittivity_in_the_slab's_middle_in_r²SCAN": 10.8, "change_of_the_vacuum_level_from_the_clean_face's_in_r²SCAN_eV": -0.09}, "lines": [{"line": "B 1s", "atom": "B1", "which_is": "B in BCl2, bonded to 2 Cl, and to F of the surface", "atoms_like_it_with_itself": 1, "bond_lengths_ang": {"Cl": [1.74, 1.74], "surface F": [1.31]}, "height_over_the_clean_face's_outermost_heavy_atom_ang": 2.7, "binding_energy_eV": {"r²SCAN": 199.9, "HSE06": 199.89, "PBEsol": 199.8}, "shifts": [{"from": "free BCl3's B bonded to 3 Cl", "eV": {"r²SCAN": -0.08, "HSE06": -0.09, "PBEsol": -0.17}, "initial-state_part_in_r²SCAN_eV": 0.28, "final-state_part_in_r²SCAN_eV": -0.36}], "in_r²SCAN": {"bader_charge_without_and_with_the_hole_e": [2.21, 1.24], "species'_gain_of_bader_electrons_with_the_hole": 0.34, "correction_for_the_hole's_images_already_included_eV": 3.39}}, {"line": "Cl 2p3/2", "atom": "Cl2", "which_is": "Cl, bonded to Si of the surface", "atoms_like_it_with_itself": 1, "bond_lengths_ang": {"surface Si": [2.06]}, "height_over_the_clean_face's_outermost_heavy_atom_ang": 0.5, "binding_energy_eV": {"r²SCAN": 205.32, "HSE06": 205.35, "PBEsol": 205.24}, "shifts": [{"from": "free BCl3's Cl bonded to B", "eV": {"r²SCAN": -1.55, "HSE06": -1.55, "PBEsol": -1.62}, "initial-state_part_in_r²SCAN_eV": 0.69, "final-state_part_in_r²SCAN_eV": -2.24}], "in_r²SCAN": {"bader_charge_without_and_with_the_hole_e": [-0.71, 0.01], "species'_gain_of_bader_electrons_with_the_hole": 0.27, "correction_for_the_hole's_images_already_included_eV": 2.65}}, {"line": "Cl 2p3/2", "atom": "Cl3", "which_is": "Cl in BCl2, bonded to B", "atoms_like_it_with_itself": 2, "bond_lengths_ang": {"B": [1.74]}, "height_over_the_clean_face's_outermost_heavy_atom_ang": 2.7, "binding_energy_eV": {"r²SCAN": 206.09, "HSE06": 206.12, "PBEsol": 206.05}, "shifts": [{"from": "free BCl3's Cl bonded to B", "eV": {"r²SCAN": -0.78, "HSE06": -0.77, "PBEsol": -0.82}, "initial-state_part_in_r²SCAN_eV": 0.02, "final-state_part_in_r²SCAN_eV": -0.8}], "in_r²SCAN": {"bader_charge_without_and_with_the_hole_e": [-0.69, 0.09], "species'_gain_of_bader_electrons_with_the_hole": 0.11, "correction_for_the_hole's_images_already_included_eV": 3.41}}, {"line": "Si 2p3/2", "atom": "Si4", "which_is": "surface Si bonded to 3 Si, and to Cl of the species", "atoms_like_it_with_itself": 1, "bond_lengths_ang": {"Si": [2.34, 2.34, 2.35], "species Cl": [2.06]}, "height_over_the_clean_face's_outermost_heavy_atom_ang": -1.6, "binding_energy_eV": {"r²SCAN": 106.69, "HSE06": 106.87, "PBEsol": 106.68}, "shifts": [{"from": "the substrate's own line", "eV": {"r²SCAN": 0.71, "HSE06": 0.69, "PBEsol": 0.62}, "initial-state_part_in_r²SCAN_eV": 0.44, "final-state_part_in_r²SCAN_eV": 0.27}], "in_r²SCAN": {"bader_charge_without_and_with_the_hole_e": [0.81, -0.58], "correction_for_the_hole's_images_already_included_eV": 2.42}}, {"line": "F 1s", "atom": "F5", "which_is": "surface F bonded to B of the species", "atoms_like_it_with_itself": 1, "bond_lengths_ang": {"species B": [1.31]}, "height_over_the_clean_face's_outermost_heavy_atom_ang": 2.7, "binding_energy_eV": {"r²SCAN": 693.08, "HSE06": 693.07, "PBEsol": 693.02}, "in_r²SCAN": {"bader_charge_without_and_with_the_hole_e": [-0.82, -0.01], "correction_for_the_hole's_images_already_included_eV": 3.39}}], "agreement_of_the_functionals": {"shifts_whose_sign_they_agree_on": 3, "shifts_whose_sign_they_disagree_on": 0, "other_shifts_within_0.1_eV_of_zero_in_one_or_more": 1, "their_mean_span": "0.08 eV, or 10% of the shifts' mean size"}, "clean_face's_top_atoms'_binding_energies_in_r²SCAN_eV": ["F bonded to Si, 0.0 Å deep: 691.84", "Si bonded to F and 3 Si, 1.6 Å deep: 106.94", "Si bonded to 4 Si, 2.4 Å deep: 105.70"], "structure": {"about": "In Å, with z along the outward normal. The atoms with lines are numbered, and the rest of the species and the slab's nearest atoms follow.", "cell_ang": [[11.531, 0.0, 0.0], [-5.766, 9.986, 0.0], [0.0, 0.0, 23.0]], "atoms": ["B1 0.00 0.00 0.00", "Cl2 -1.71 3.47 -2.20", "Cl3 1.12 -1.33 0.04", "Si4 -1.72 3.50 -4.26", "F5 0.46 1.23 0.02", "Cl -1.72 -0.26 -0.04", "Si -1.73 1.29 -5.03", "Si 0.20 4.61 -5.02", "Si -3.64 4.61 -5.02", "F 0.21 0.20 -2.68", "F -3.66 0.18 -2.66", "F -3.64 6.83 -2.66"]}, "run_times": ["the ground state of a slab in VASP, in PBEsol and then r²SCAN, with its answer to a field (76 atoms): 567 s on 16 vCPUs (Intel Xeon).", "the ground state of a slab in VASP, in PBEsol and then r²SCAN and then HSE06 (76 atoms): 504 s on 16 vCPUs (AMD EPYC).", "a core hole of a slab in VASP, in PBEsol and then r²SCAN, 5 runs (76 atoms): 234 to 384 s each on 16 vCPUs (AMD EPYC, Intel Xeon).", "a core hole of a slab in VASP, in PBEsol and then r²SCAN and then HSE06, 5 runs (76 atoms): 323 to 708 s each on 16 vCPUs (AMD EPYC)."]}